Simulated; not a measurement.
{"formula": "MgThSe3", "space_group": "Cmcm", "property": "refractive index and optical absorption", "method": {"name": "r²SCAN by independent particles, moved to HSE06's gap, without excitons, local fields, phonons or spin–orbit coupling", "program": "dft", "known_error": "In our tests on 54 crystals with direct gaps over 1.2 eV, it missed the refractive index measured below the gap by 3% on average, while Abbe numbers were about a quarter too high, and absorption near the edge was often only half the measured."}, "notes": ["The onsets share the error of HSE06's gap. In our tests on 150 semiconductors to which it gave 1 to 4 eV, HSE06 missed the measured gap by 0.3 eV on average, and was up to about 1 eV too narrow in ionic ones.", "Coordinates of k are in the reciprocal axes of the conventional cell.", "The remaining notes are on the crystal's structure and ground state.", "The gap in r²SCAN is typically 20 to 30% too narrow, by our tests."], "caution": "Some of these results are doubtful; see the notes after them.", "structure": {"cell": {"a": 4.053, "b": 12.912, "c": 9.37}, "sites": [["Mg", "4a", 0, 0, 0], ["Th", "4c", 0, 0.2515, 0.25], ["Se", "4c", 0, 0.916, 0.25], ["Se", "8f", 0, 0.3554, 0.5598]], "relaxed_in": "r²SCAN", "starting_structure": "a guess, made by putting other elements into another crystal's structure, and relaxing or resizing it with learned potentials"}, "values": {"refractive_index_at_long_wavelengths": 2.77, "electronic_permittivity": 7.65, "refractive_index_at_589_nm": 3.04, "refractive_index_at_589_nm_by_polarisation": {"along a": 3.11, "along b": 2.92, "along c": 3.07}, "birefringence_at_long_wavelengths": 0.141, "birefringence_at_589_nm": 0.187, "abbe_number": null, "onset_of_direct_absorption_at_1_per_μm_eV": 2.58, "onset_above_band_gap_eV": 1.07, "onset_of_direct_absorption_at_10_per_μm_eV": 3.01, "direct_absorption_at_589_nm_per_μm": 0.012, "efficiency_of_an_ideal_solar_cell_0.5_μm_thick_by_direct_absorption_percent": 6.2}, "ground_state": {"method": "r²SCAN", "program": "dft", "energy_above_hull_meV_per_atom": 10, "magnetic_order": "none"}, "notes_on_the_results": {"notes": ["Every transition is moved up by 0.31 eV, which makes the least direct gap 1.87 eV, as in HSE06. The band gap in HSE06 is 1.51 eV, and without phonons nothing is absorbed between the two.", "The transition across r²SCAN's least direct gap, at a point near k = (0, 0.51, 0), is forbidden or nearly so: its Kane energy 2|p|²/m is under 0.01 eV. The first transition at that point whose mean Kane energy is 1 eV or more lies 0.98 eV higher.", "Direct absorption that is under 1 per μm, but can still matter in a thick piece, begins at the least direct gap of 1.87 eV.", "Some polarisation reaches 1 per μm at 2.53 eV, and at 2.62 eV all of them do, a spread of 0.10 eV. By axis, it is first reached at 2.53 eV along a, 2.58 eV along b and 2.62 eV along c.", "Up to 9 eV, the mean ε₂, smoothed by 0.1 eV, has peaks of 11 at 5.2 eV and 11 at 6.3 eV.", "Light of 589 nm lies above the direct gap, so the index there is the real part of a complex one, which we haven't tested and which can change fast with the wavelength. The mean index rises by 0.3072 from 656 to 486 nm, for an Abbe number of 6.6, which doesn't count, since the crystal absorbs at or near those wavelengths.", "Sunlight (AM1.5G) offers 28.5 mA/cm² above the band gap of 1.51 eV, of which a film 500 nm thick on a mirror, with no reflection at its front, absorbs 5.7 by direct transitions. With only the radiative loss of a perfect absorber with that gap, a film's efficiency would be 6.2%. With so indirect a gap a real film also absorbs with a phonon's help, as silicon does, and could be far more efficient.", "Spin–orbit coupling, which is left out, narrows the least direct gap by 0.07 eV, and may move the onsets by as much."]}, "run_times": {"this_property": ["HSE06 single point with band energies (10 atoms, 81 k-points, bands at 3 k-points): 34 s on 16 vCPUs (Intel Xeon).", "r²SCAN single point with independent-particle optics (10 atoms, 80 k-points, 40-point k-mesh for the optics, 140 bands, k·p interpolation between the k-points): 1.7 min on 4 vCPUs (Intel Xeon).", "r²SCAN single point with independent-particle optics (10 atoms, 80 k-points, 1 k-point for the optics, 42 empty bands): 37 s on 4 vCPUs (Intel Xeon).", "Together these used 18 vCPU-minutes."]}}